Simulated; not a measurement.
{"formula": "K4U3NbO12", "space_group": "Im-3m", "property": "magnetic ordering temperature, exchange couplings and magnons", "method": {"name": "r²SCAN+U (U = 1 eV on uranium) fit to collinear orders' energies, with a classical Monte Carlo", "program": "The DFT code and UppASD 6.0.2", "known_error": "Our tests had too few crystals with such spins to give its error."}, "notes": ["The couplings are from the energies of collinear orders, with the relaxed crystal held. 11 runs were made, in cells of up to 40 atoms. The k-meshes have 18 to 32 points.", "The Curie–Weiss temperature is much rougher than an ordering temperature, and can have the wrong sign where couplings compete.", "With the same couplings, quantum spins S would have mean-field and Curie–Weiss temperatures (S + 1)/S times as large as these classical ones.", "With a U the couplings and magnons may still be too strong. Classical spins order too low, which can hide that in the temperature.", "The remaining notes are on the crystal's structure and ground state.", "The ground state's moments on uranium are the spins alone, without the orbital moments that spin–orbit coupling brings. The real moments on uranium, and their order, may be quite different, or they may vanish.", "In our tests on UO₂, CeO₂ and CeF₃, the gap in r²SCAN+U was about 1 to 3 eV too narrow (against the measured gaps in Chen and Kaltsoyannis, J. Phys. Chem. C 126, 11426, 2022; Lukens et al., Chemical Science, 2023; and Itoh et al., Journal of Luminescence, 2009).", "With spin–orbit coupling a gap in r²SCAN+U is usually too narrow, so it needn't be nearer the real one than the gap without.", "r²SCAN+U can choose the wrong magnetic order, or give one to a crystal that really has none."], "caution": "Some of these results are doubtful; see the notes after them.", "structure": {"cell": {"a": 8.464}, "sites": [["K", "8c", 0.25, 0.25, 0.25], ["U", "6b", 0, 0.5, 0.5], ["Nb", "2a", 0, 0, 0], ["O", "12d", 0.25, 0, 0.5], ["O", "12e", 0.2391, 0, 0]], "relaxed_in": "r²SCAN+U (U = 1 eV on uranium)", "starting_structure": "a calculated one from the Alexandria database"}, "values": {"neel_temperature_K": null}, "ground_state": {"method": "r²SCAN+U", "program": "dft", "energy_above_hull_meV_per_atom": 22, "magnetic_order": "antiferromagnetic"}, "notes_on_the_results": {"notes": ["Because of the f moments of U, none of the figures below is given as a value.", "They are fitted to E = −Σ J e·e over pairs of unit vectors, so a positive J favours parallel spins. There are 5 couplings, out to 8.5 Å, which take in those of longer bonds. The fit misses the energies by 0.00 meV per spin, where those energies span 12 meV per spin. The spins are U 1.0 μB, by the orders' net moments. Spin–orbit coupling is left out, and the functional describes the f moments of U badly, so what follows may be far from the truth.", "The chief couplings in meV, each with the first atom's number of such neighbours and how their spins lie: U–U −2.88 (4 at 4.23 Å, opposed), 0.00 (8 at 5.99 Å, parallel), 0.00 (8 at 7.33 Å, opposed), −0.18 (2 at 8.46 Å, parallel), +0.01 (4 at 8.46 Å, parallel).", "All of one atom's couplings add up to: U +11.2 meV. In such a sum each counts as positive where it favours this order. In the model, parallel spins lie 12 meV per spin above this order, with the structure held.", "In the model this order is stable against every small turn, so no spiral, canting or other order lies lower.", "In a classical Monte Carlo (UppASD) it orders at 27 K, against 43 K in mean field. The Curie–Weiss temperature is −46 K for these classical spins.", "Magnons, by UppASD's linear spin-wave theory without anisotropy: their band is 23 meV wide, and long waves travel at 8.0 km/s.", "The remaining notes are on the crystal's structure and ground state.", "The ground state's band edges weren't searched for again with spin–orbit coupling, so its gap with that may be too wide."]}, "run_times": {"this_property": ["r²SCAN+U single point, 4 runs (spin-polarised): from 46 s (20 atoms, 32 k-points) to 2.0 min (40 atoms, 3×3×3 k-mesh) on 4 vCPUs (Intel Xeon), summing to 5.2 min.", "r²SCAN+U single point, 7 runs (40 atoms, spin-polarised): from 29 s (3×3×3 k-mesh) to 92 s (18 k-points) on 16 vCPUs (Intel Xeon), summing to 7.5 min.", "UppASD, classical Heisenberg Monte Carlo temperature scan with the model's ground state and spin waves (6 spins and 78 couplings per cell, supercells of some thousands of spins): 17 s on 16 vCPUs (Intel Xeon).", "Together these used 2.4 vCPU-hours."]}}